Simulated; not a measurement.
{"formula": "Ir2Cu3Zn4", "space_group": "C2/m", "property": "electric field gradients and quadrupole couplings", "method": {"name": "r²SCAN", "program": "dft", "known_error": "These runs use's own PAW data, which differ from the ground state's."}, "notes": ["The gradients are for atoms at rest. Vzz is the tensor's principal value of largest size. A coupling is the size of eQVzz/h, for the isotope's tabulated quadrupole moment Q (Stone, IAEA, INDC(NDS)-0833, 2021). A site's number counts its element's sites in the structure's order.", "Spin–orbit coupling is left out, which can move the gradients at and beside Ir. In our tests it moved some heavy elements' by next to nothing, and Bi's in Bi₂Se₃ by over half."], "caution": "Some of these results are doubtful; see the notes after them.", "structure": {"cell": {"a": 7.881, "b": 3.859, "c": 7.867, "beta": 102.65}, "sites": [["Ir", "4i", 0.3344, 0, 0.7795], ["Cu", "2a", 0, 0, 0], ["Cu", "4i", 0.3325, 0, 0.442], ["Zn", "4i", 0.0043, 0, 0.3366], ["Zn", "4i", 0.3327, 0, 0.111]], "relaxed_in": "r²SCAN", "starting_structure": "a calculated one from the Alexandria database"}, "values": {"sites": {"Ir": {"Vzz_1e21_V_per_m2": -9.75, "asymmetry": 0.77, "Vzz_axis": "at 54° to its shortest bond (to Zn)", "isotope": "191Ir", "quadrupole_coupling_size_MHz": 192, "highest_NQR_line_MHz": 105}, "Cu1": {"Vzz_1e21_V_per_m2": 4.61, "asymmetry": 0.23, "isotope": "63Cu", "quadrupole_coupling_size_MHz": 24.5, "highest_NQR_line_MHz": 12.4}, "Cu2": {"Vzz_1e21_V_per_m2": 2.89, "asymmetry": 0.96, "isotope": "63Cu", "quadrupole_coupling_size_MHz": 15.4, "highest_NQR_line_MHz": 8.79}, "Zn1": {"Vzz_1e21_V_per_m2": 4.42, "asymmetry": 0.35, "isotope": "67Zn", "quadrupole_coupling_size_MHz": 13.0, "highest_NQR_line_MHz": 3.82}, "Zn2": {"Vzz_1e21_V_per_m2": -2.54, "asymmetry": 0.04, "isotope": "67Zn", "quadrupole_coupling_size_MHz": 7.49, "highest_NQR_line_MHz": 2.25}}}, "ground_state": {"method": "r²SCAN", "program": "dft", "energy_above_hull_meV_per_atom": 57, "magnetic_order": "none"}, "notes_on_the_results": {"notes": ["By Löwdin's projections in the DFT code, Ir's d orbitals hold 8.62 electrons, and dxy + dx²−y² − (dxz + dyz)/2 − dz² is 0.00, with z along the axis of Vzz. These counts move charge from anions to cations, so they compare only between sites with like neighbours, and to about 0.03 electron. A positive imbalance makes Vzz more positive, but uneven p orbitals, which aren't counted, often outweigh it.", "The gradient at Ir is less sure than the known error says.", "At Cu1, Cu2, Zn1 and Zn2, a coarser mesh of k-points may change the gradient by up to a quarter, or by 0.04 × 10²¹ V/m² where it is small.", "Where the asymmetry is near 1, Vzz's sign and axis say little."]}, "run_times": {"this_property": ["r²SCAN single point with electric field gradients (9 atoms, 3,388 k-points): 34 s on 16 vCPUs (Intel Xeon).", "r²SCAN single point with electric field gradients on a coarser k-mesh as a check (9 atoms, 1,600 k-points): 52 s on 4 vCPUs (Intel Xeon).", "r²SCAN single point (9 atoms, 768 k-points): 21 s on 16 vCPUs (AMD EPYC).", "Together these used 18 vCPU-minutes."]}}